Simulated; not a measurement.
{"formula": "Cd4TeSe3", "space_group": "P-43m", "property": "electric field gradients and quadrupole couplings", "method": {"name": "r²SCAN+rVV10", "program": "dft", "known_error": "In our tests on 74 crystals, 83 quadrupole couplings of various elements lay typically 10% from the measured ones, and within 25% four times in five, though small ones can be far off."}, "notes": ["The gradients are for atoms at rest. Vzz is the tensor's principal value of largest size.", "Spin–orbit coupling is left out, which can move the gradients at and beside Te. In our tests it moved some heavy elements' by next to nothing, and Bi's in Bi₂Se₃ by over half.", "The remaining notes are on the crystal's structure and ground state.", "Without spin–orbit coupling, a narrow gap in r²SCAN+rVV10 of a compound of Sb, Te, Hg or Tl can be too wide as well as too narrow.", "With spin–orbit coupling a gap in r²SCAN+rVV10 is usually too narrow, so it needn't be nearer the real one than the gap without."], "structure": {"cell": {"a": 6.206}, "sites": [["Cd", "4e", 0.2589, 0.2589, 0.2589], ["Te", "1a", 0, 0, 0], ["Se", "3c", 0, 0.5, 0.5]], "relaxed_in": "r²SCAN+rVV10", "starting_structure": "an ordered model of a disordered alloy, made by putting other elements into a structure from the Materials Project or the Crystallography Open Database and relaxing it with the learned potential PET-OMat"}, "values": {"sites": {"Cd": {"Vzz_1e21_V_per_m2": 0.47, "asymmetry": 0.0, "Vzz_axis": "along ⟨111⟩ (towards a neighbouring Te)"}, "Te": {"Vzz_1e21_V_per_m2": 0.0}, "Se": {"Vzz_1e21_V_per_m2": 4.71, "asymmetry": 0.0}}}, "ground_state": {"method": "r²SCAN+rVV10", "program": "dft", "energy_above_hull_meV_per_atom": 11, "magnetic_order": "none"}, "notes_on_the_results": {"notes": ["Among the atoms of Cd, Vzz lies along 4 different directions."]}, "run_times": {"this_property": ["r²SCAN+rVV10 single point with electric field gradients (8 atoms, 256 k-points): 11 s on 4 vCPUs (AMD EPYC)."]}}